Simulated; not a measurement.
{"formula": "Pt2Si", "space_group": "I4/mmm", "property": "relaxed structure and ground state", "method": {"name": "rev-vdW-DF2", "program": "VASP 6.6.1", "in_general": "The crystal is relaxed with density functional theory in VASP, a plane-wave PAW code, using rev-vdW-DF2, a nonlocal van der Waals functional, with spin. DFT starts from a learned potential's guess (PET-MAD or PET-OMat) where that lies near the starting structure, and from the starting structure too where the guess goes far. A few collinear magnetic orders are tried wherever a moment survives, and the relaxation keeps the starting symmetry unless such an order lowers it. All this is at 0 K, for perfectly ordered crystals, without zero-point energy, spin–orbit coupling or a Hubbard U. VASP gives the energies, forces and stresses, and our own optimiser moves the atoms and the cell, with the stress corrected for the finite cutoff."}, "values": {"volume_Å3_per_atom": 15.63, "density_g_per_cm3": 14.82, "formation_energy_eV_per_atom": -0.675, "band_gap_eV": 0.0, "magnetic_order": "none"}, "structure": {"cell": {"a": 3.956, "c": 5.992}, "sites": [["Pt", "4d", 0, 0.5, 0.25], ["Si", "2a", 0, 0, 0]], "relaxed_in": "rev-vdW-DF2", "starting_structure": "a measured one from the Crystallography Open Database", "before_relaxation": {"space_group": "I4/mmm", "cell": {"a": 3.948, "c": 5.963}, "sites": [["Pt", "4d", 0, 0.5, 0.25], ["Si", "2a", 0, 0, 0]]}}, "measured": ["Measured at an unlisted temperature: a = 3.948 Å and c = 5.963 Å (Zeitschrift für Metallkunde 69, 524, 1978; COD 1539010). The relaxed volume is 0.9% larger."], "notes_on_the_results": {"notes": ["Relaxed Pt₂Si: space group I4/mmm, 3 atoms in the primitive cell, 15.63 Å³ per atom, 14.82 g/cm³", "Neighbours: Pt has 4 Si at 2.48 Å and 6 Pt (4 at 2.80 and 2 at 3.00 Å). Si has 8 Pt at 2.48 Å [cube]. The shortest Si–Si distance is 3.96 Å.", "Formation energy: −0.675 eV per atom, from fcc Pt (space group Fm-3m) and Si (space group Fd-3m).", "Magnetism: no moments. No lower state came from starting with parallel spins.", "Band gap (rev-vdW-DF2): none, so it is a metal. The density of states at the Fermi level, averaged over about 0.1 eV, is 0.25 per eV per atom."]}, "run_times": {"this_calculation": ["VASP, rev-vdW-DF2 single point, 3 runs (3 atoms, light settings): from 15 s (8×8×8 k-mesh) to 32 s (8×8×8 k-mesh, spin-polarised) on 16 vCPUs, summing to 70 s.", "The learned potential PET-OMat, finite-difference Hessian to precondition DFT's relaxation, 2 runs (3 atoms): 7 s each on 4 vCPUs (Intel Xeon).", "VASP, rev-vdW-DF2 relaxation, 2 runs (3 atoms): 65 s (432 k-points, 5 steps) and 1.8 min (2,400 k-points, 3 steps) on 16 vCPUs (AMD EPYC).", "VASP, rev-vdW-DF2 single point with band energies (3 atoms, 10×10×10 k-mesh, bands at 215 k-points): 41 s on 16 vCPUs (AMD EPYC).", "Together these used 77 vCPU-minutes."]}}